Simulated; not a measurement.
{"formula": "CoNiB", "space_group": "Fmmm", "property": "altermagnetism and spin splitting", "method": {"name": "r²SCAN", "program": "dft", "known_error": "Its classing of a given order agreed with a second analysis for all 137 antiferromagnets in our tests, so it is as sure as the calculated order and structure."}, "notes": ["The remaining notes are on the crystal's structure and ground state.", "r²SCAN puts the magnetic metals Cr, Fe and Co too low in energy beside many of their compounds, so one that has been made can seem unstable, most of all where that element is among its competing phases.", "r²SCAN can give a metal moments that are too large, or that the real one lacks, and can choose the wrong order."], "values": {"is_altermagnet": false, "largest_spin_moment_within_a_sphere_μB": 1.48}, "structure": {"cell": {"a": 4.196, "b": 7.092, "c": 6.925}, "sites": [["Co", "8i", 0, 0, 0.169], ["Ni", "8h", 0, 0.3329, 0], ["B", "8f", 0.25, 0.25, 0.25]], "relaxed_in": "r²SCAN", "starting_structure": "a calculated one, made by putting other elements into a structure from the Materials Project or the Crystallography Open Database and relaxing it with the learned potential PET-OMat"}, "ground_state": {"method": "r²SCAN", "program": "dft", "energy_above_hull_meV_per_atom": 20, "magnetic_order": "antiferromagnetic"}, "notes_on_the_results": {"notes": ["In the calculated order, spins are parallel out to 2.38 Å, and opposed in all of the Co–Co pairs at 3.72 Å and in none at 4.05 Å. The real crystal's pattern can be another.", "It isn't an altermagnet, since a translation takes one spin's atoms to the other's, which makes the two spins' bands the same at every k-point. None of the orders that were searched is one."]}}